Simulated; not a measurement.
{"formula": "Ti2FeIrSb2", "space_group": "R3m", "property": "Bader charges", "method": {"name": "r²SCAN, with Bader's analysis of the density", "program": "our DFT code", "known_error": "In our tests on over 100 crystals, our DFT code's and VASP's mean charges of an element differed by 0.01 e in the median, and by about 0.3 e at most, in perchlorates, where our DFT code's match a calculation with all the electrons."}, "notes": ["Sites are numbered by element in the order of the structure's list, and are given only where an element's atoms differ by 0.05 e or more.", "A Bader charge is not an oxidation state: in a salt it's usually smaller, and in an alloy it also counts how the atoms share the space.", "Our own script averages the atoms' charges, and gives any maximum of the density on a bond between two like atoms of a non-metal or metalloid to those atoms.", "Electrons between the atoms, as in an electride, count as an atom's unless the density has a maximum there.", "The values leave out spin–orbit coupling.", "The remaining notes are on the crystal's structure and ground state.", "r²SCAN puts the magnetic metals Cr, Fe and Co too low in energy beside many of their compounds, so one that has been made can seem unstable, most of all where that element is among its competing phases.", "r²SCAN can give a metal moments that are too large, or that the real one lacks, and can choose the wrong order."], "caution": "The crystal's structure or ground state is in some doubt; see the notes after the results.", "values": {"mean_charges_e": {"Ti": 1.39, "Fe": -0.62, "Ir": -1.64, "Sb": -0.26}, "charges_of_unlike_sites_e": {"Ti1": 1.46, "Ti2": 1.33, "Sb1": -0.04, "Sb2": -0.47}, "mean_basin_volumes_Å3": {"Ti": 11.2, "Fe": 15.8, "Ir": 24.3, "Sb": 24.4}}, "structure": {"cell": {"a": 4.27, "c": 21.162}, "sites": [["Ti", "3a", 0, 0, 0], ["Ti", "3a", 0, 0, 0.4961], ["Fe", "3a", 0, 0, 0.1236], ["Ir", "3a", 0, 0, 0.6242], ["Sb", "3a", 0, 0, 0.2438], ["Sb", "3a", 0, 0, 0.7505]], "relaxed_in": "r²SCAN", "starting_structure": "a calculated one, made by putting other elements into a structure from the Materials Project or the Crystallography Open Database and relaxing it with the learned potential PET-OMat"}, "ground_state": {"method": "r²SCAN", "program": "our DFT code", "energy_above_hull_meV_per_atom": 34, "magnetic_order": "ferrimagnetic", "kind_of_order_is_decided_in_this_method": false}, "notes_on_the_results": {"notes": ["The remaining notes are on the crystal's structure and ground state.", "The magnetic order is undecided, since the lowest states are too close to rank with confidence."]}, "run_times": {"this_property": ["Our DFT code, r²SCAN single point with Bader charges (6 atoms, 864 k-points, spin-polarised): 97 s on 4 vCPUs (AMD EPYC)."]}}